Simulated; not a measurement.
{"formula": "CsKSb2O4", "space_group": "C2", "property": "refractive index and optical absorption", "method": {"name": "r²SCAN by independent particles, moved to HSE06's gap, without excitons, local fields, phonons or spin–orbit coupling", "program": "dft", "known_error": "In our tests on 54 crystals with direct gaps over 1.2 eV, it missed the refractive index measured below the gap by 3% on average, while Abbe numbers were about a quarter too high, and absorption near the edge was often only half the measured."}, "notes": ["If p, d or f levels of Sb form a band edge, spin–orbit coupling mixes them, which can brighten a weak or forbidden transition, though not one that parity forbids, and can shrink the spread between polarisations.", "The onsets share the error of HSE06's gap. In our tests on 31 oxides and halides of Zn, Cd, Ga, In, Ge, Sn or Sb, HSE06's gap was nearly always narrower than the measured one, by 0.55 eV on average.", "Coordinates of k are in the reciprocal axes of the conventional cell.", "The remaining notes are on the crystal's structure and ground state.", "The gap in r²SCAN is typically 20 to 30% too narrow, by our tests."], "values": {"refractive_index_at_long_wavelengths": 1.85, "electronic_permittivity": 3.43, "refractive_index_at_589_nm": 1.91, "refractive_index_at_589_nm_by_polarisation": {"along b": 1.83, "nearly perpendicular to the bc plane": 1.89, "at 5° from c": 2.0}, "birefringence_at_long_wavelengths": 0.145, "birefringence_at_589_nm": 0.162, "abbe_number": 20, "onset_of_direct_absorption_at_1_per_μm_eV": 3.45, "onset_above_band_gap_eV": 0.09, "onset_of_direct_absorption_at_10_per_μm_eV": 4.54, "direct_absorption_at_589_nm_per_μm": 0, "efficiency_of_an_ideal_solar_cell_0.5_μm_thick_by_direct_absorption_percent": 1.4}, "structure": {"cell": {"a": 7.865, "b": 9.996, "c": 5.554, "beta": 123.77}, "sites": [["Cs", "2a", 0, 0, 0], ["K", "2b", 0, 0.7253, 0.5], ["Sb", "2a", 0, 0.4193, 0], ["Sb", "2b", 0, 0.2563, 0.5], ["O", "4c", 0.1818, 0.3757, 0.4586], ["O", "4c", 0.1817, 0.2971, 0.9632]], "relaxed_in": "r²SCAN", "starting_structure": "a calculated one from the Open Quantum Materials Database"}, "ground_state": {"method": "r²SCAN", "program": "dft", "energy_above_hull_meV_per_atom": 21, "magnetic_order": "none"}, "notes_on_the_results": {"notes": ["Every transition is moved up by 0.66 eV, which makes the least direct gap 3.42 eV, as in HSE06. The band gap in HSE06 is 3.36 eV, and without phonons nothing is absorbed between the two.", "The transition across r²SCAN's least direct gap, at a point near k = (0.2, 1, 0.05), is weak: its Kane energy 2|p|²/m is 0.38 eV, as a mean over polarisations. The first transition at that point whose mean Kane energy is 1 eV or more lies 1.05 eV higher.", "Some polarisation reaches 1 per μm at 3.42 eV, and at 4.44 eV all of them do, a spread of 1.01 eV. The first polarisation lies along b and the last at 14° from c, 90° apart.", "Up to 10 eV, the mean ε₂, smoothed by 0.1 eV, has peaks of 3.5 at 4.9 eV, 3.5 at 6.7 eV and 3.5 at 9.0 eV."]}, "run_times": {"this_property": ["HSE06 single point with band energies (8 atoms, 60 k-points, bands at 4 k-points): 33 s on 16 vCPUs (Intel Xeon).", "r²SCAN single point with independent-particle optics (8 atoms, 90 k-points, 71 bands, k·p interpolation between the k-points): 45 s on 4 vCPUs (Intel Xeon).", "r²SCAN single point with independent-particle optics (8 atoms, 90 k-points, 1 k-point for the optics, 16 empty bands): 21 s on 4 vCPUs (Intel Xeon).", "Together these used 13 vCPU-minutes."]}}